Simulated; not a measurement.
{"material": "amorphous SiO₂/largely crystalline HfO₂ with an oxide layer of 75% Ta and 25% V", "family": "dipole layers between amorphous silica and largely crystalline hafnia", "design": {"dopant": "Ta", "codopant": "V", "share": 25}, "added_cations_1e14_per_cm2": {"Ta": 5.44, "V": 1.81}, "method": "Learned potentials made this structure. NEP89 quenched the two films, and PET-MAD relaxed them, and then, with every mass set to 25 u, melted the middle of the stack at 5000 K, held it at 3200 K for 4.5 ps, cooled it to 1400 K in 9 ps and then to 100 K, and relaxed it. r²SCAN at 500 eV (PAW, Γ point, dipole correction) then relaxed it for up to 12 steps, towards 0.12 eV/Å. Atoms tagged 0 stayed where the potentials put them, and those tagged 2 moved as one body. The undoped stacks' and crystalline oxides' values were calculated beforehand in the DFT code, with the same PAW files. A threshold shift is the vacuum step of a blank, which is the same stack with a layer of HfO₂, less this stack's.", "check_against_measurements": "This method missed its check: for six elements, differences between mean shifts were 0.32 V off, where 0.25 was allowed and predicting no change gives 0.44. That supports a large change's direction, and not its size. The other quantities are unchecked. No measured shift was compared for V.", "limits": "There is no silicon channel, gate metal or fixed charge, and the layer was put at the interface by hand. The potentials have no explicit long-range electrostatics. PET-MAD's energies favour large dipoles more than r²SCAN's do, so it probably exaggerates differences between layers. The slab's free faces can set its gap. The melt's height is fixed by an assumed volume for each oxide, which the added thickness mostly repeats.", "note": "This is one small glass. Its step scatters from glass to glass by 0.6 to 1.2 V, depending on the layer, so only the mean of many is a prediction. A state's shares are as the DFT code divides it among the atoms, and another division would give other shares.", "zero_of_the_shifts": "The blank only adds HfO₂ to HfO₂, which should shift nothing, yet its vacuum step lies 0.26 ± 0.05 V from that of the stack with no layer, for an unknown cause. So the zero of these shifts is unsure by about that much, and those from the blank were mostly more negative than the measured ones. This layer's mean shift is negative from the blank and positive from the stack with no layer, so the calculation doesn't show which way it moves a threshold.", "threshold_shift_of_all_cells_V": {"mean": -0.199, "standard_error": 0.051, "cells": 126, "mean_from_the_stack_with_no_layer": 0.058}, "r2SCAN": {"vacuum_step_hafnia_less_silica_eV": -2.007, "slab_gap_eV": 2.121, "highest_filled_state_shares": {"Si": 0.05, "O": 0.94, "Hf": 0.0, "V": 0.01, "Ta": 0.0}, "lowest_empty_state_shares": {"Si": 0.01, "O": 0.25, "Hf": 0.01, "V": 0.69, "Ta": 0.05}, "threshold_shift_V": 0.09, "largest_force_left_eV_per_angstrom": 0.119, "dopants": {"Ta": {"effective_coordination_number": 4.52, "oxygen_bond_angstrom": 1.918, "share_of_its_oxygens_on_Si": 0.29, "share_of_its_oxygens_on_Hf": 0.5}, "V": {"effective_coordination_number": 3.74, "oxygen_bond_angstrom": 1.722, "share_of_its_oxygens_on_Si": 0.5, "share_of_its_oxygens_on_Hf": 0.25}}, "Si_O_Si_bridges": 43, "oxygens_on_one_Si": 11, "O_O_bonds": 0}, "structure_from_the_learned_potentials": {"cell_angstrom": [10.5, 10.5, 30.0], "elements": "Si Si O O Si O Si O O O O O Si O O O Si O O O O Si O O Si O O O O O Si O O O O O O Si O O Si O O O Si O O O O O O Si O Si O O O Si O Si Si O Si Si Si Si Si O Si O Si O O O O Hf O Hf O O Hf O O Hf Hf Hf O Hf Hf O Hf O O O O O O O O Hf Hf O O O Hf Hf O Hf O O O O O Hf O O Hf Hf O O O Hf O O O O O Hf O O O Hf Hf O O O O Hf Hf Hf O O O O O V O O Ta O O O Ta Ta O V O O O O O O O Ta O O O Ta O O O Ta", "tags": "1110110010101001010011110011100110001110111001110010000001111010000001102221222211111211211112222121222122122211211222111121112111222122112121211111111111111111111111111111", "positions_angstrom": [[0.903, 7.88, 12.157], [1.502, 4.868, 11.271], [9.246, 7.832, 10.103], [8.092, 8.083, 7.85], [0.276, 2.976, 9.147], [9.858, 8.242, 12.5], [3.524, 4.917, 7.876], [3.116, 3.634, 6.931], [3.126, 0.636, 10.774], [4.098, 6.416, 5.384], [0.948, 1.156, 12.373], [0.769, 2.7, 5.955], [2.11, 0.09, 11.896], [2.774, 8.664, 6.354], [2.64, 6.227, 7.517], [5.151, 1.54, 9.413], [5.498, 5.743, 6.016], [0.811, 4.359, 9.86], [1.29, 6.825, 5.428], [4.812, 10.078, 5.948], [5.181, 9.445, 10.408], [4.3, 5.351, 10.753], [9.707, 5.351, 14.032], [1.699, 3.884, 20.82], [6.309, 0.128, 6.142], [5.06, 5.32, 7.523], [8.93, 10.332, 11.126], [4.416, 6.923, 11.125], [3.52, 4.771, 9.441], [6.863, 2.955, 7.585], [2.055, 2.389, 6.911], [10.168, 2.958, 14.27], [7.205, 8.589, 11.976], [10.346, 6.828, 7.769], [1.585, 2.335, 8.469], [8.13, 5.674, 8.863], [2.233, 2.365, 14.209], [8.822, 1.413, 10.861], [8.247, 5.116, 11.459], [6.619, 6.899, 5.96], [0.895, 2.51, 13.288], [8.566, 2.37, 12.17], [1.894, 7.84, 13.473], [3.594, 10.123, 8.383], [2.75, 7.057, 6.123], [0.772, 3.839, 12.316], [5.834, 4.734, 10.576], [6.625, 7.13, 10.24], [6.418, 1.572, 5.383], [9.166, 7.465, 5.528], [7.687, 1.747, 9.771], [3.431, 10.082, 6.777], [10.021, 4.987, 6.018], [7.791, 7.989, 6.243], [2.642, 0.963, 6.413], [6.151, 4.342, 5.409], [6.517, 0.387, 7.727], [5.699, 8.119, 11.264], [1.498, 9.182, 11.354], [4.312, 0.159, 9.746], [6.674, 5.124, 15.331], [9.66, 3.036, 7.938], [7.192, 5.634, 10.258], [9.029, 7.041, 8.69], [10.364, 6.546, 6.158], [6.956, 3.012, 5.952], [6.589, 1.735, 8.613], [8.534, 3.008, 5.556], [9.867, 3.431, 6.363], [10.202, 1.952, 10.221], [8.724, 8.732, 11.403], [7.341, 9.453, 5.69], [5.971, 7.385, 24.611], [8.364, 9.134, 22.604], [3.164, 0.384, 24.558], [5.488, 0.408, 18.607], [5.642, 2.134, 22.8], [9.78, 0.381, 23.089], [5.971, 0.385, 24.611], [3.114, 9.135, 22.602], [9.481, 7.514, 17.796], [6.978, 0.53, 20.092], [2.138, 4.868, 15.731], [2.742, 1.973, 20.442], [5.398, 3.713, 19.303], [7.115, 9.134, 24.188], [7.038, 7.162, 20.672], [8.271, 1.98, 20.536], [4.529, 7.384, 23.084], [4.083, 5.404, 18.708], [0.293, 9.136, 20.229], [6.787, 6.735, 15.151], [8.962, 9.089, 19.136], [5.642, 5.634, 22.799], [3.113, 2.135, 22.602], [0.722, 0.381, 24.614], [3.113, 5.638, 22.602], [4.145, 1.277, 15.742], [8.412, 3.885, 24.563], [8.096, 5.424, 20.45], [1.867, 5.631, 24.189], [5.971, 3.885, 24.613], [0.392, 9.133, 22.801], [4.296, 0.464, 20.988], [7.116, 5.634, 24.189], [1.867, 2.132, 24.189], [1.653, 0.271, 15.992], [7.116, 2.133, 24.19], [0.721, 3.882, 24.617], [3.162, 3.884, 24.557], [6.988, 3.567, 20.651], [1.898, 7.774, 20.379], [8.363, 2.135, 22.605], [3.47, 9.163, 20.475], [6.168, 9.948, 16.984], [3.163, 7.385, 24.56], [9.779, 7.382, 23.089], [4.53, 3.885, 23.085], [9.596, 3.883, 20.918], [2.508, 7.257, 16.973], [9.242, 2.478, 18.881], [2.73, 5.668, 20.376], [0.391, 5.632, 22.802], [4.191, 2.052, 18.971], [5.072, 7.311, 17.132], [9.644, 7.643, 21.052], [0.391, 2.132, 22.804], [5.576, 6.979, 19.093], [4.226, 3.929, 20.918], [5.217, 4.754, 15.967], [0.723, 7.382, 24.614], [1.868, 9.131, 24.188], [9.779, 3.882, 23.09], [3.598, 9.196, 15.367], [8.412, 7.384, 24.564], [8.412, 0.383, 24.562], [5.653, 9.042, 19.631], [7.68, 9.076, 20.599], [4.531, 0.386, 23.086], [2.301, 9.207, 17.112], [5.642, 9.135, 22.798], [9.514, 0.278, 21.01], [8.363, 5.636, 22.604], [9.347, 5.716, 18.95], [3.572, 9.833, 18.472], [2.867, 0.839, 14.909], [7.076, 4.336, 13.917], [0.645, 8.776, 18.18], [3.674, 5.94, 16.364], [1.422, 5.357, 18.857], [8.653, 8.517, 16.218], [1.041, 6.421, 11.444], [0.371, 3.865, 19.279], [8.27, 2.846, 17.193], [6.634, 5.276, 18.974], [3.56, 8.288, 13.901], [3.086, 4.768, 11.731], [7.805, 4.514, 16.328], [1.822, 0.025, 20.488], [4.292, 7.187, 20.804], [7.372, 7.478, 18.022], [6.606, 2.347, 18.16], [1.382, 2.336, 18.962], [0.248, 4.81, 15.614], [3.942, 6.736, 14.677], [10.243, 3.734, 17.078], [8.377, 1.555, 16.07], [6.834, 8.251, 16.403], [10.42, 6.409, 16.396], [2.96, 10.332, 13.283], [4.892, 8.501, 12.875], [8.694, 4.108, 13.002]]}, "structure_after_r2SCAN": {"cell_angstrom": [10.5, 10.5, 30.0], "elements": "Si Si O O Si O Si O O O O O Si O O O Si O O O O Si O O Si O O O O O Si O O O O O O Si O O Si O O O Si O O O O O O Si O Si O O O Si O Si Si O Si Si Si Si Si O Si O Si O O O O Hf O Hf O O Hf O O Hf Hf Hf O Hf Hf O Hf O O O O O O O O Hf Hf O O O Hf Hf O Hf O O O O O Hf O O Hf Hf O O O Hf O O O O O Hf O O O Hf Hf O O O O Hf Hf Hf O O O O O V O O Ta O O O Ta Ta O V O O O O O O O Ta O O O Ta O O O Ta", "tags": "1110110010101001010011110011100110001110111001110010000001111010000001102221222211111211211112222121222122122211211222111121112111222122112121211111111111111111111111111111", "positions_angstrom": [[0.865, 7.777, 12.172], [1.502, 4.77, 11.308], [9.253, 7.782, 10.116], [8.092, 8.083, 7.85], [0.265, 2.929, 9.145], [9.83, 8.172, 12.518], [3.524, 4.917, 7.876], [3.116, 3.634, 6.931], [3.1, 0.574, 10.764], [4.098, 6.416, 5.384], [0.941, 0.99, 12.351], [0.769, 2.7, 5.955], [2.116, -0.052, 11.867], [2.774, 8.664, 6.354], [2.64, 6.227, 7.517], [5.158, 1.525, 9.431], [5.498, 5.743, 6.016], [0.757, 4.287, 9.92], [1.29, 6.825, 5.428], [4.812, 10.078, 5.948], [5.163, 9.429, 10.432], [4.27, 5.324, 10.734], [9.613, 5.114, 14.011], [1.594, 3.418, 20.714], [6.309, 0.128, 6.142], [5.06, 5.32, 7.523], [8.92, 10.247, 11.089], [4.376, 6.898, 11.088], [3.474, 4.748, 9.435], [6.863, 2.955, 7.585], [2.055, 2.389, 6.911], [10.215, 2.738, 14.268], [7.195, 8.522, 11.967], [10.346, 6.828, 7.769], [1.585, 2.335, 8.469], [8.13, 5.674, 8.863], [2.294, 2.143, 14.167], [8.845, 1.316, 10.805], [8.193, 5.066, 11.42], [6.619, 6.899, 5.96], [0.936, 2.332, 13.271], [8.622, 2.244, 12.129], [1.836, 7.73, 13.497], [3.594, 10.123, 8.383], [2.75, 7.057, 6.123], [0.86, 3.692, 12.357], [5.802, 4.714, 10.537], [6.59, 7.111, 10.21], [6.418, 1.572, 5.383], [9.166, 7.465, 5.528], [7.7, 1.713, 9.752], [3.431, 10.082, 6.777], [10.021, 4.987, 6.018], [7.791, 7.989, 6.243], [2.642, 0.963, 6.413], [6.151, 4.342, 5.409], [6.517, 0.387, 7.727], [5.678, 8.083, 11.254], [1.499, 9.039, 11.333], [4.312, 0.143, 9.748], [6.572, 4.746, 15.205], [9.66, 3.036, 7.938], [7.155, 5.616, 10.214], [9.029, 7.041, 8.69], [10.364, 6.546, 6.158], [6.956, 3.012, 5.952], [6.589, 1.735, 8.613], [8.534, 3.008, 5.556], [9.867, 3.431, 6.363], [10.228, 1.83, 10.165], [8.712, 8.665, 11.41], [7.341, 9.453, 5.69], [5.861, 6.912, 24.488], [8.253, 8.661, 22.48], [3.053, -0.089, 24.435], [5.381, -0.035, 18.51], [5.532, 1.662, 22.676], [9.67, -0.092, 22.966], [5.86, -0.088, 24.488], [3.004, 8.662, 22.478], [9.376, 7.091, 17.691], [6.872, 0.076, 19.987], [2.062, 4.516, 15.639], [2.636, 1.504, 20.32], [5.3, 3.261, 19.179], [7.004, 8.661, 24.065], [6.941, 6.697, 20.536], [8.174, 1.516, 20.408], [4.419, 6.911, 22.961], [3.996, 4.971, 18.603], [0.194, 8.683, 20.12], [6.709, 6.352, 15.02], [8.85, 8.654, 19.03], [5.532, 5.161, 22.676], [3.003, 1.662, 22.478], [0.611, -0.092, 24.491], [3.003, 5.164, 22.479], [4.187, 0.987, 15.695], [8.301, 3.412, 24.44], [7.997, 4.964, 20.323], [1.756, 5.158, 24.066], [5.86, 3.412, 24.489], [0.281, 8.66, 22.678], [4.196, -0.01, 20.86], [7.006, 5.16, 24.066], [1.756, 1.659, 24.066], [1.652, -0.005, 15.89], [7.005, 1.66, 24.066], [0.611, 3.409, 24.494], [3.051, 3.411, 24.434], [6.883, 3.09, 20.525], [1.797, 7.309, 20.265], [8.253, 1.662, 22.481], [3.372, 8.689, 20.35], [6.093, 9.532, 16.904], [3.053, 6.912, 24.437], [9.668, 6.909, 22.966], [4.42, 3.412, 22.962], [9.495, 3.412, 20.802], [2.434, 6.934, 16.799], [9.137, 2.031, 18.758], [2.641, 5.204, 20.255], [0.281, 5.159, 22.679], [4.088, 1.602, 18.868], [4.99, 6.901, 17.019], [9.537, 7.179, 20.925], [0.28, 1.66, 22.681], [5.489, 6.518, 18.965], [4.126, 3.473, 20.794], [5.109, 4.39, 15.805], [0.612, 6.909, 24.491], [1.757, 8.658, 24.065], [9.668, 3.409, 22.967], [3.613, 8.898, 15.339], [8.302, 6.912, 24.44], [8.302, -0.09, 24.438], [5.552, 8.579, 19.513], [7.565, 8.615, 20.482], [4.42, -0.087, 22.963], [2.166, 8.87, 16.994], [5.531, 8.662, 22.675], [9.41, -0.179, 20.894], [8.253, 5.163, 22.481], [9.249, 5.258, 18.845], [3.46, 9.396, 18.356], [2.888, 0.612, 14.856], [6.962, 4.031, 13.759], [0.55, 8.363, 18.082], [3.596, 5.617, 16.176], [1.334, 4.898, 18.748], [8.57, 8.125, 16.123], [0.984, 6.303, 11.499], [0.278, 3.406, 19.173], [8.179, 2.43, 17.063], [6.55, 4.814, 18.852], [3.548, 8.079, 13.854], [3.094, 4.725, 11.736], [7.684, 4.091, 16.196], [1.72, -0.432, 20.38], [4.196, 6.723, 20.689], [7.281, 7.018, 17.879], [6.511, 1.899, 18.022], [1.276, 1.863, 18.844], [0.186, 4.416, 15.545], [3.859, 6.441, 14.511], [10.149, 3.347, 17.004], [8.318, 1.166, 15.918], [6.753, 7.853, 16.281], [10.359, 6.024, 16.336], [2.982, 10.143, 13.238], [4.926, 8.352, 12.897], [8.615, 3.986, 12.898]]}, "run_times": ["melt and quench of 2 cells with the learned potential PET-MAD, 64 runs (172 atoms): 2,149 to 5,078 s each on 4 vCPUs (AMD EPYC, Intel Xeon).", "r²SCAN relaxation, 128 runs (172 atoms): 144 to 738 s each on 16 vCPUs (AMD EPYC, Intel Xeon).", "HSE06 single point, 4 runs (172 atoms): 580 to 1,245 s each on 16 vCPUs (AMD EPYC, Intel Xeon)."]}